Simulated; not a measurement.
{"material": "amorphous GeO₂", "defect": "interstitial Li", "method": "These results are calculated by density functional theory, in the hybrid HSE06 unless a key names another functional. The film is modelled by 6 periodic cells, with no surface, which were chosen from 11 for a low energy and a wide gap. First the learned potential PET-MAD-S 1.6 quenched them from the melt at about 60 K/ps, with springs to keep hot anions from pairing. r²SCAN then aged each by keeping whichever of over 100 local disturbances lowered it, and r²SCAN+rVV10 relaxed it to zero stress. Plain r²SCAN then relaxed its atoms once more. Each site is a random hollow of a cell. The film only relaxes about the defect, and isn't melted or annealed with it, so an impurity that was there during growth may be bonded otherwise. The search can move the defect by a bond or more, and to another place at each charge. Our plane-wave PAW DFT code relaxed each charge at fixed volume and spin, first in r²SCAN (500 eV) from distorted starts and from the neighbouring charges' structures, and then in HSE06 (450 eV) from the best of those, at the k-point (¼, ¼, ¼), with Γ too for the band edges. Spin–orbit coupling and zero-point motion are left out. Charged cells have Kumagai and Oba's correction, and vertical levels that of Gake et al., both in our own code, with the film's dielectric constants from perturbation theory in r²SCAN, at Γ in one to three of its cells.", "known_error": "In our tests, mostly on vacancies, H and main-group guests in oxides and nitrides, a site's thermodynamic level in HSE06 moved by 0.05 eV in VASP at the same structures (root mean square), by 0.2 in a cell four times as large, and by 0.2 with 60% more starts, which moved a mean of six sites by 0.1. Most hardly moved, and a few by 1 eV or more. Those starts moved HSE06's vertical levels by 0.4 eV, and formation energies in both HSE06 and r²SCAN by 0.2, apart from two sites in Si₃N₄. Where we compared them, HSE06's gaps of such cells lay from about 1.5 eV under measured ones (SiO₂ and AlN) to about 1 over (Nb₂O₅), so whether a level near an edge is in a real film's gap isn't settled.", "check_against_measurements": "In HSE06, eleven vertical levels in amorphous oxides were 0.9 eV from measured absorption, photoemission and detrapping energies (root mean square), which misses our bar of 0.6, though an absorption also has the attraction that these leave out. The error in a change was 1.2 eV, against 2.1 for predicting none. HSE06's thermodynamic levels in two silicate glasses failed against redox potentials in melts: under 80% of pairs were in order, and changes were worse than predicting none. A melt compensates each charge and these cells don't, and the errors follow the defect's charge, by about 1 eV for each unit.", "definitions": "A level is the Fermi level at which two relaxed charges are equal in energy, whatever barrier lies between them. A vertical level keeps the atoms of its first charge, and has no attraction between electron and hole. Each method's edges are its own highest filled and lowest empty levels of the same cell with nothing added. They can be tail states, and they and the film's own traps can lie on the miscoordinated atoms that a fast quench leaves. U is the level at which a charge gains an electron less that at which it loses one. It is given only at sites where every carrier is on or beside the defect, and the spin on the Li changes in both steps with no bond between anions made or broken, so its mean needn't be the difference of the mean levels. A carrier counts as spread if under about half of it lies in a sphere of 15 atoms' volume. So small a cell can't hold a shallow, hydrogen-like state. A state with no unpaired electron is spin-restricted. Each method has its own state of each charge, which is the lowest that it found, except that one with a spread carrier has to be 0.7 eV lower to count, and one with a carrier trapped elsewhere 0.5 eV. Charges that weren't tried can be lower, as the film itself can trap further carriers. A bond is any contact within 0.45 Å of the covalent radii's sum that no third atom bridges at over 80°. Formation energies have the Fermi level at the method's own valence edge, and exchange atoms with bcc Li. They leave out what the glass itself gained, where undoing the defect shows a gain. If the Li held all the change, its formal valence would be the charge.", "charges_tried": ["+1", "0"], "sites": 6, "levels": [{"charges": "+1/0", "above_valence_edge_in_hse06_ev": {"mean": 4.95, "standard_deviation": 0.29, "sites": 6}, "below_conduction_edge_in_hse06_ev": {"mean": 0.27, "standard_deviation": 0.27, "sites": 6}, "above_valence_edge_by_site_in_hse06_ev": [5.32, 4.74, 4.51, 5.15, 5.01, 4.98], "above_valence_edge_where_all_carriers_are_on_or_beside_the_defect_in_hse06_ev": {"mean": 4.95, "standard_deviation": 0.32, "sites": 5}, "above_valence_edge_in_r2scan_ev": {"mean": 3.91, "standard_deviation": 0.29, "sites": 6}, "notes_on_hse06": ["At 5 of the 6 sites the spin changes on the atoms beside the Li, and hardly on the Li itself.", "At 1 of the 6 sites it lies above the conduction edge, so charge 0 is at best metastable.", "At 1 of the 6 sites a carrier lies mainly on the film's atoms beyond the defect's first neighbours at charge 0, in a trap that the film has anyway or that the defect made."]}], "vertical_levels": [{"from_charge": "0", "to_charge": "+1", "above_valence_edge_in_hse06_ev": {"mean": 2.66, "standard_deviation": 0.38, "sites": 5}, "below_conduction_edge_in_hse06_ev": {"mean": 2.57, "standard_deviation": 0.27, "sites": 5}, "above_valence_edge_by_site_in_hse06_ev": [3.24, 2.7, 2.29, 2.36, 2.73, null], "notes_on_hse06": ["At 1 of the 6 sites there is no value, as a carrier lay away from the defect, the orbital nearest the gap wasn't the defect's, the changed state wasn't found on it, or a calculation failed. The mean leaves such sites out."]}], "states_in_hse06": [{"charge": "+1", "sites_where_it_is_the_lowest_of_the_charges_tried_somewhere_in_the_gap": 6, "sites_by_unpaired_electrons": {"0": 6}, "bonds_of_the_added_Li": {"O": {"mean_number": 3.0, "mean_length_angstrom": 1.98}}, "formation_energy_in_r2scan_ev": {"mean": -5.17, "standard_deviation": 0.19, "sites": 6}}, {"charge": "0", "sites_by_where_its_carriers_lie": {"on or beside the defect": 5, "some trapped elsewhere in the film": 1}, "sites_where_it_is_the_lowest_of_the_charges_tried_somewhere_in_the_gap": 5, "sites_by_unpaired_electrons": {"1": 6}, "sites_by_element_with_most_spin": {"Ge": 6}, "the_guests_spin_and_bonds_are_of": "the 5 of these sites with no carrier elsewhere", "spin_on_the_added_Li_where_the_state_has_unpaired_electrons": {"mean": 0.01, "standard_deviation": 0.02, "sites": 5}, "bonds_of_the_added_Li": {"O": {"mean_number": 3.2, "mean_length_angstrom": 1.96}}, "formation_energy_in_r2scan_ev": {"mean": -1.26, "standard_deviation": 0.2, "sites": 6}}], "film": {"cells": 6, "atoms_in_a_cell": {"Ge": 36, "O": 72}, "atoms_of_all_its_cells_by_number_of_bonds_in_r2scan": {"Ge": {"4": 215, "5": 1}, "O": {"2": 431, "3": 1}}, "density_in_r2scan_rvv10_g_per_cm3": 3.62, "static_dielectric_constant_in_r2scan": 5.36, "electronic_dielectric_constant_in_r2scan": 2.6, "gap_in_hse06_ev": 5.22, "gap_in_r2scan_ev": 3.94, "cells_found_to_trap_one_hole_stably_with_nothing_added_in_hse06": "6 of 6", "level_of_that_hole_above_valence_edge_in_hse06_ev": {"mean": 0.5, "standard_deviation": 0.11, "sites": 6}, "cells_found_to_trap_one_electron_stably_with_nothing_added_in_hse06": "1 of 6"}, "run_times": ["a batch of r²SCAN relaxations in our DFT code, 48 runs (108 to 109 atoms): 17 to 1,088 s each on 16 vCPUs (AMD EPYC).", "a batch of r²SCAN single points in our DFT code, 6 runs (108 atoms): 11 to 20 s each on 16 vCPUs (AMD EPYC).", "a batch of HSE06 relaxations in our DFT code, 27 runs (108 to 109 atoms): 93 to 1,181 s each on 16 vCPUs (AMD EPYC).", "a batch of HSE06 single points in our DFT code, 11 runs (108 to 109 atoms): 38 to 188 s each on 16 vCPUs (AMD EPYC)."]}